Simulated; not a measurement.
{"formula": "CuFe2Cl6", "space_group": "Cc", "property": "orbital make-up of the electronic states", "method": {"name": "r²SCAN+U+rVV10 (U = 2.5 eV on Fe), with Löwdin's projections of the states", "program": "our DFT code", "known_error": "In our tests on eleven compounds of Cr to Ni, VASP's U, which acts on other orbitals than our DFT code's, gave the d states 1 to 9 points more of the valence edge, in one made the lowest empty state another band's, and moved the d states' centre up by up to 0.4 eV and the anion's p down by up to 0.6 in the five where those were compared, while another choice of orbitals often changes a share by 10 to 60% of itself."}, "notes": ["Our DFT code projects the states on free atoms' orbitals, made orthogonal by Löwdin's method, and our own script averages over energy, so counts and shares are approximate.", "A shell's centre is the mean energy of the middle 80% of its filled states, over all its element's atoms, and its marks are the means around their 10% and 90% points. Its count includes its share of the bonds, so a formally empty shell has one too.", "Energies are from the valence-band top, and states are counted down to −12 eV, or −17 for Cl 3p. A shell may have gaps between its marks, so its centre is a mean and needn't be a level. Weight in a distant band can pull a mark far out, and the centre too.", "The U lowers the filled states of the shell that it acts on and raises the empty ones, so these figures depend on its size.", "The shares of the highest filled and the lowest empty state are means over any states that are degenerate with them. Those within 0.3 eV can differ, since a flatter band nearby can outweigh that state.", "The rest of the states lies in shells that aren't named, such as most elements' outer s, or in no orbital, as between the atoms. Most metals' empty p shells aren't projected on, so their neighbours' counts and shares take in part of that weight.", "The remaining notes are on the crystal's structure and ground state.", "r²SCAN binds monovalent Cu in halides too weakly against divalent Cu and the metal, by 0.3 to 0.5 eV for each Cu atom in our tests against measurement. So it makes the real CuCl, CuBr and CuI unstable, and halides with less Cu too stable.", "r²SCAN+U+rVV10 can choose the wrong magnetic order, or give one to a crystal that really has none.", "With a U, an order of the d orbitals can distort a crystal far more than it really does."], "caution": "The crystal's structure or ground state is in some doubt; see the notes after the results.", "structure": {"cell": {"a": 12.822, "b": 11.415, "c": 6.241, "beta": 109.68}, "sites": [["Cu", "4a", 0, 0.166, 0], ["Fe", "4a", 0.1974, 0.4103, 0.0454], ["Fe", "4a", 0.3021, 0.0965, 0.4359], ["Cl", "4a", 0.1136, 0.096, 0.335], ["Cl", "4a", 0.1239, 0.2419, 0.8551], ["Cl", "4a", 0.125, 0.4225, 0.3425], ["Cl", "4a", 0.368, 0.0764, 0.1352], ["Cl", "4a", 0.3706, 0.2615, 0.6417], ["Cl", "4a", 0.3859, 0.4065, 0.1594]], "relaxed_in": "r²SCAN+U+rVV10 (U = 2.5 eV on Fe)", "starting_structure": "a calculated one from the Alexandria database"}, "values": {"filled_shells": {"Cu 3d": {"electrons_per_atom": 9.4, "centre_eV": -1.94, "lower_mark_eV": -3.9, "upper_mark_eV": -0.7}, "Fe 3d": {"electrons_per_atom": 6.2, "centre_eV": -4.03, "lower_mark_eV": -5.7, "upper_mark_eV": -0.6}, "Cl 3p": {"electrons_per_atom": 5.6, "centre_eV": -2.84, "lower_mark_eV": -4.9, "upper_mark_eV": -1.1}}, "shares_within_0.3_eV_of_the_valence_band_top_percent": {"Fe 3d": 63, "Cl 3p": 23, "Cu 3d": 12, "the rest": 2}, "shares_within_0.3_eV_of_the_conduction_band_bottom_percent": {"Cu 3d": 44, "Cl 3p": 36, "Fe 3d": 18, "the rest": 2}, "shares_of_the_highest_filled_state_percent": {"Fe 3d": 69, "Cl 3p": 25, "Cu 3d": 5, "the rest": 2}, "shares_of_the_lowest_empty_state_percent": {"Cu 3d": 46, "Cl 3p": 35, "Fe 3d": 17, "the rest": 3}}, "ground_state": {"method": "r²SCAN+U+rVV10", "program": "our DFT code", "energy_above_hull_meV_per_atom": 100, "magnetic_order": "antiferromagnetic"}, "notes_on_the_results": {"notes": ["The remaining notes are on the crystal's structure and ground state.", "The crystal's relaxation began in space group C2/c with 18 atoms in the primitive cell, and didn't keep that symmetry.", "In rougher runs, whose k-points may differ, another magnetic order lies only 1.0 meV per Cu or Fe atom below the one that is given, and has a gap in r²SCAN+U+rVV10 that is about 0.3 eV narrower.", "The electrons with a U may settle in several states, and this is the lowest that a search found in this cell.", "The crystal has moments on Cu, which has no U, and in our tests on such compounds the gap in r²SCAN+U+rVV10 was typically a third of HSE06's."]}, "run_times": {"this_property": ["Our DFT code, r²SCAN+U+rVV10 single point with density of states (18 atoms, 80 k-points, 490-point k-mesh for the density of states, spin-polarised): 20 min on 16 vCPUs (Intel Xeon)."]}}